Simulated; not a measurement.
{"formula": "Sc4AlC2Sb", "space_group": "P-6m2", "property": "plasma frequency and Fermi velocity", "method": {"name": "r²SCAN", "program": "The DFT code and BoltzTraP2 26.3.1", "known_error": "In our tests on 28 metals, its plasma frequencies missed the measured ones by 13% in the median and were mostly too high, most of all in the magnets Fe and FeSn, at 1.7 and 2.6 times the measured."}, "notes": ["BoltzTraP2 interpolated the bands from 735 irreducible k-points. The sums over the Fermi surface are at 300 K, without spin–orbit coupling. The plasma frequency is Drude's, unscreened. All electrons are taken to have one mean free path λ, which isn't calculated. Correlations that make electrons heavier are left out."], "values": {"plasma_frequency_eV": 4.38, "rms_fermi_velocity_1e5_m_per_s": 6.79, "resistivity_times_mean_free_path_1e-16_ohm_m2": 20.7, "lowest_plasma_frequency_eV": 0.46, "highest_plasma_frequency_eV": 5.36, "resistivity_times_mean_free_path_along_best_axis_1e-16_ohm_m2": 14.0, "resistivity_times_mean_free_path_along_worst_axis_1e-16_ohm_m2": 522}, "structure": {"cell": {"a": 3.358, "c": 14.606}, "sites": [["Sc", "2g", 0, 0, 0.3339], ["Sc", "2h", "1/3", "2/3", 0.167], ["Al", "1a", 0, 0, 0], ["C", "2i", "2/3", "1/3", 0.2544], ["Sb", "1d", "1/3", "2/3", 0.5]], "relaxed_in": "r²SCAN", "starting_structure": "a calculated one from the Open Quantum Materials Database"}, "ground_state": {"method": "r²SCAN", "program": "dft", "energy_above_hull_meV_per_atom": 104, "magnetic_order": "none"}, "notes_on_the_results": {"notes": ["The plasma frequency is 5.36 eV in the ab plane and 0.46 along c, with a root mean square of 4.38. On their own k-mesh, these sums have 0.28 states per eV and atom at the Fermi level.", "The resistivity times λ is 14.0 × 10⁻¹⁶ Ω m² in the ab plane and 522 along c, with a harmonic mean of 20.7."]}, "run_times": {"this_property": ["r²SCAN single point with band energies, 2 runs (8 atoms, 432 k-points): 12 s (bands at 72 k-points) and 22 s (bands at 132 k-points) on 4 vCPUs.", "r²SCAN single point with band energies, 5 runs (8 atoms, 432 k-points): from 7 s (bands at 320 k-points) to 19 s (bands at 735 k-points) on 16 vCPUs, summing to 59 s.", "BoltzTraP2, band interpolation and Boltzmann transport, 4 runs (8 atoms, 4 bands): from 6 s (132 irreducible k-points) to 12 s (735 irreducible k-points) on 4 vCPUs (AMD EPYC), summing to 33 s.", "Together these used 20 vCPU-minutes."]}}